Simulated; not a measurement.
{"formula": "Sc5AgGa2", "space_group": "I4/mcm", "property": "electric field gradients and quadrupole couplings", "method": {"name": "r²SCAN", "program": "dft", "known_error": "In our tests on 74 crystals, 83 quadrupole couplings of various elements lay typically 10% from the measured ones, and within 25% four times in five, though small ones can be far off."}, "notes": ["The gradients are for atoms at rest. Vzz is the tensor's principal value of largest size. A coupling is the size of eQVzz/h, for the isotope's tabulated quadrupole moment Q (Stone, IAEA, INDC(NDS)-0833, 2021). A site's number counts its element's sites in the structure's order."], "caution": "Some of these results are doubtful; see the notes after them.", "values": {"sites": {"Sc1": {"Vzz_1e21_V_per_m2": 4.15, "asymmetry": 0.0, "isotope": "45Sc", "quadrupole_coupling_size_MHz": 22.1, "highest_NQR_line_MHz": 4.73}, "Sc2": {"Vzz_1e21_V_per_m2": 0.76, "asymmetry": 0.46, "isotope": "45Sc", "quadrupole_coupling_size_MHz": 4.02, "highest_NQR_line_MHz": 0.842}, "Ag": {"Vzz_1e21_V_per_m2": -3.53, "asymmetry": 0.0}, "Ga": {"Vzz_1e21_V_per_m2": 3.93, "asymmetry": 0.8, "Vzz_axis": "at right angles to c (towards a neighbouring Ga)", "isotope": "69Ga", "quadrupole_coupling_size_MHz": 16.3, "highest_NQR_line_MHz": 8.95}}}, "structure": {"cell": {"a": 7.095, "c": 13.488}, "sites": [["Sc", "4c", 0, 0, 0], ["Sc", "16l", 0.1682, 0.6682, 0.1457], ["Ag", "4a", 0, 0, 0.25], ["Ga", "8h", 0.3733, 0.8733, 0]], "relaxed_in": "r²SCAN", "starting_structure": "a calculated one from the Alexandria database"}, "ground_state": {"method": "r²SCAN", "program": "dft", "energy_above_hull_meV_per_atom": 39, "magnetic_order": "none"}, "notes_on_the_results": {"notes": ["By Löwdin's projections, Ga's p orbital along the axis of Vzz holds 0.85 electrons, and the two across it 1.06 each on average. These counts move charge from anions to cations, so they compare only between sites with like neighbours, and to about 0.03 electron. In our tests such counts followed large changes of a gradient, but not always those of about 10%.", "At Sc1, Sc2 and Ag, a coarser mesh of k-points may change the gradient by up to a quarter, or by 0.04 × 10²¹ V/m² where it is small."]}, "run_times": {"this_property": ["r²SCAN single point with electric field gradients (16 atoms, 600 k-points): 25 s on 16 vCPUs (Intel Xeon).", "r²SCAN single point with electric field gradients (16 atoms, 245 k-points): 48 s on 4 vCPUs (Intel Xeon).", "r²SCAN single point (16 atoms, 245 k-points): 23 s on 4 vCPUs (AMD EPYC).", "Together these used 11 vCPU-minutes."]}}